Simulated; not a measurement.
{"formula": "Gd3CdAlS7", "space_group": "P6_3", "property": "lattice thermal conductivity", "of": {"temperature_K": 300}, "method": {"name": "the phonons' Boltzmann equation with three-phonon, four-phonon and isotope scattering but none by spins, and wave-like tunnelling between branches, on forces from r²SCAN", "program": "The DFT code, phono3py 4.13 and FourPhonon 1.3, with our own scripts for the force constants", "known_error": "In our test of r²SCAN near 300 K on 44 crystals that are bonded in three dimensions, it lay typically 13% above single crystals' measured values and 50% above polycrystals', and one in ten was off by a factor of 2. None of those was a metal or a magnet, or held hydrogen."}, "notes": ["The crystal is taken as perfectly ordered, and any mixing of its elements on one kind of site, as in a solid solution, would usually lower the conductivity, and greatly if their masses differ widely.", "The conductivity is a mean over directions, for the perfect lattice as it is at 0 K, whether or not that survives to this temperature.", "The force constants were fitted to the forces in 58 randomly displaced supercells, with Born charges found by perturbation theory with PBEsol, on the crystal as relaxed in that.", "The strongest bonds set the cubic forces' share, which says little of a loosely held atom.", "The carriers' medians are weighted by the heat that each mode carries, and that of the free path needn't be the product of the other two. These medians follow whichever modes still carry the heat, so more scattering can raise them.", "Branches are counted from the lowest at each wavevector.", "The phonons' mesh has 225 wavevectors, and a listed mode's share of the heat is that of all its equivalent wavevectors together. The modes nearest Γ also stand for the longer waves that the mesh misses, so their shares, and those of the lowest frequencies, depend on the mesh.", "Tunnelling between branches is in the conductivity, and is left out of the shares of the heat and of the medians.", "The heat capacity and the diffusivity too are the vibrations' alone.", "Wavevectors q are in the reciprocal axes of the conventional cell.", "The remaining notes are on the crystal's structure and ground state.", "The gap in r²SCAN is typically 20 to 30% too narrow, by our tests.", "r²SCAN can choose the wrong magnetic order, or give one to a crystal that really has none."], "caution": "The crystal's structure or ground state is in some doubt; see the notes after the results.", "values": {"conductivity_W_per_m_K": 1.4, "conductivity_by_axis_W_per_m_K": {"a": 1.2, "b": 1.2, "c": 1.8}, "isotopically_pure_conductivity_W_per_m_K": 1.5, "conductivity_in_100_nm_grains_W_per_m_K": 1.1, "conductivity_by_axis_within_one_100_nm_grain_W_per_m_K": {"a": 0.94, "b": 0.94, "c": 1.4}, "frequency_below_which_heat_is_carried_in_100_nm_grains_cm-1": {"50%": 38, "90%": 109}, "percent_of_heat_by_the_lowest_three_branches_in_100_nm_grains": 74, "lattice_thermal_diffusivity_mm2_per_s": 0.83, "isochoric_heat_capacity_MJ_per_m3_K": 1.74, "heat_carriers": {"median_free_path_nm": 38, "median_speed_km_per_s": 2.1, "median_lifetime_ps": 14, "percent_of_heat_capacity_that_carries_half_the_heat": 0.4}, "frequency_below_which_heat_is_carried_cm-1": {"50%": 33, "90%": 82}, "percent_of_heat_by_frequency_cm-1": {"0 to 20": 10, "20 to 40": 54, "40 to 60": 22, "60 to 80": 5, "80 to 100": 2, "100 to 120": 1, "120 to 140": 2, "over 140": 5}, "percent_of_heat_by_branch": {"1": 32, "2": 25, "3": 24, "4": 2, "5": 1, "6": 1, "7 to 72": 15}, "modes_that_carry_the_most_heat": [{"branch": 1, "at": "q = (1/5, 0, 1/9)", "equivalent_wavevectors": 12, "frequency_cm-1": 22, "speed_km_per_s": 2.1, "lifetime_ps": 30, "percent_of_heat": 7.7}, {"branch": 3, "at": "q = (1/5, 0, 1/9)", "equivalent_wavevectors": 12, "frequency_cm-1": 42, "speed_km_per_s": 3.4, "lifetime_ps": 11, "percent_of_heat": 7.3}, {"branch": 3, "at": "q = (1/5, 0, 0)", "equivalent_wavevectors": 6, "frequency_cm-1": 33, "speed_km_per_s": 3.7, "lifetime_ps": 16, "percent_of_heat": 7.3}, {"branch": 3, "at": "q = (0, 0, 1/9)", "equivalent_wavevectors": 2, "frequency_cm-1": 25, "speed_km_per_s": 4.2, "lifetime_ps": 47, "percent_of_heat": 7.1}, {"branch": 2, "at": "q = (1/5, 0, 1/9)", "equivalent_wavevectors": 12, "frequency_cm-1": 25, "speed_km_per_s": 2.3, "lifetime_ps": 20, "percent_of_heat": 5.9}, {"branch": 1, "at": "q = (1/5, 0, 0)", "equivalent_wavevectors": 6, "frequency_cm-1": 20, "speed_km_per_s": 2.4, "lifetime_ps": 30, "percent_of_heat": 5.7}, {"branch": 2, "at": "q = (1/5, 0, 0)", "equivalent_wavevectors": 6, "frequency_cm-1": 21, "speed_km_per_s": 2.5, "lifetime_ps": 23, "percent_of_heat": 5.1}, {"branch": 1, "at": "q = (1/5, 0, 2/9)", "equivalent_wavevectors": 12, "frequency_cm-1": 32, "speed_km_per_s": 2.2, "lifetime_ps": 17, "percent_of_heat": 3.7}], "heat_capacity_weighted_anharmonic_linewidth_percent_of_frequency": 2.7, "cubic_forces_at_classical_thermal_displacements_percent_of_harmonic": 18, "four_phonon_percent_of_heat_carrying_phonons_scattering": 6, "tunnelling_percent_of_conductivity": 17}, "structure": {"cell": {"a": 9.806, "c": 6.263}, "sites": [["Gd", "6c", 0.1525, 0.3818, 0], ["Cd", "2a", 0, 0, 0.316], ["Al", "2b", "1/3", "2/3", 0.4234], ["S", "2b", "1/3", "2/3", 0.7835], ["S", "6c", 0.0957, 0.5734, 0.2683], ["S", "6c", 0.1104, 0.2556, 0.5837]], "relaxed_in": "r²SCAN", "starting_structure": "a calculated one from the Materials Project"}, "ground_state": {"method": "r²SCAN", "program": "dft", "energy_above_hull_meV_per_atom": 46, "magnetic_order": "antiferromagnetic", "kind_of_order_is_decided_in_this_method": false}, "notes_on_the_results": {"notes": ["The forces are those of the antiferromagnetic state that was calculated, at 0 K. Its spins then have less symmetry than the crystal, so the fit averages the force constants over their domains, and misses the harmonic forces by 0.5%. Heat that the spins carry is left out, and so is their scattering of phonons. That scattering would lower the lattice's part, above all where the spins are disordered. In our test at 300 K, MnF₂, MnO and MnTe, and NiO and Fe₂O₃ with a U, came out at 0.7 to 1.4 times their measured conductivities, but Cr₂O₃ at 3.4 times.", "The conductivity would be 6% higher without four-phonon scattering, and unchanged in the relaxation-time approximation.", "Our own correction for the longest sound waves, which phono3py's mesh samples poorly, gives 16% of the conductivity.", "The grains' walls are taken to scatter every phonon. The conductivity in grains includes 0.24 W/(m K) of tunnelling, which was calculated again with the walls' scattering added to the modes' widths. The values by axis within one grain include tunnelling.", "Tunnelling isn't calculated again for the mean values without four-phonon scattering and with one isotope of each element, but is held at 0.24 W/(m K).", "By the fitted force constants, the lowest optical mode at Γ is 46 cm⁻¹, moving the atoms mostly perpendicular to c, with 90% of its kinetic energy on Gd; and the lowest mode of the waves that double the cell, at M, is 41 cm⁻¹, moving the atoms mostly perpendicular to c, with 67% of its kinetic energy on Gd, 18% on S and 15% on Cd. A mode can be low because its atoms are heavy, so these shares needn't show which atom is held most loosely.", "A separate calculation of its harmonic spectrum, by frozen waves, found no imaginary mode at its own wavevectors.", "The remaining notes are on the crystal's structure and ground state.", "The magnetic order is undecided, since the lowest states are too close to rank with confidence."]}, "run_times": {"this_property": ["Drawing of randomly displaced supercells: 2 s on 4 vCPUs (AMD EPYC).", "r²SCAN single point, 62 runs (spin-polarised): from 24 s (72 atoms, 3 k-points) to 6.0 min (120 atoms, 12 k-points) on 16 vCPUs, summing to 67 min.", "PBEsol single point, 2 runs (24 atoms, spin-polarised): 23 s (36 k-points) and 52 s (80 k-points) on 16 vCPUs (AMD EPYC).", "PBEsol relaxation (24 atoms, 36 k-points, spin-polarised, 7 steps): 51 s on 16 vCPUs (AMD EPYC).", "PBEsol single point with band energies, 2 runs (24 atoms, 80 k-points, spin-polarised): 96 s (bands at 82 k-points) and 98 s (bands at 109 k-points) on 16 vCPUs (AMD EPYC).", "PBEsol DFPT permittivity and Born charges with their ground state (24 atoms, 48 k-points, further k-points of its own for the field's response, spin-polarised): 3.6 min on 16 vCPUs (AMD EPYC).", "phono3py and FourPhonon, phonon Boltzmann transport with three-phonon scattering and randomly sampled four-phonon processes, after a fit of force constants to given forces (24 atoms, 225 three-phonon q-points): 3.6 min on 16 vCPUs (AMD EPYC).", "Together these used 21 vCPU-hours."]}}